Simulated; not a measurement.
{"formula": "SrScZn2Ga2", "space_group": "P-3m1", "property": "electric field gradients and quadrupole couplings", "method": {"name": "r²SCAN", "program": "dft", "known_error": "In our tests on 74 crystals, 83 quadrupole couplings of various elements lay typically 10% from the measured ones, and within 25% four times in five, though small ones can be far off."}, "notes": ["The gradients are for atoms at rest. Vzz is the tensor's principal value of largest size. A coupling is the size of eQVzz/h, for the isotope's tabulated quadrupole moment Q (Stone, IAEA, INDC(NDS)-0833, 2021)."], "caution": "Some of these results are doubtful; see the notes after them.", "structure": {"cell": {"a": 4.367, "c": 7.582}, "sites": [["Sr", "1a", 0, 0, 0], ["Sc", "1b", 0, 0, 0.5], ["Zn", "2d", "1/3", "2/3", 0.3131], ["Ga", "2d", "1/3", "2/3", 0.6973]], "relaxed_in": "r²SCAN", "starting_structure": "a calculated one from the Alexandria database"}, "values": {"sites": {"Sr": {"Vzz_1e21_V_per_m2": -3.98, "asymmetry": 0.0, "isotope": "87Sr", "quadrupole_coupling_size_MHz": 29.4, "highest_NQR_line_MHz": 4.9}, "Sc": {"Vzz_1e21_V_per_m2": 0.81, "asymmetry": 0.0, "isotope": "45Sc", "quadrupole_coupling_size_MHz": 4.3, "highest_NQR_line_MHz": 0.921}, "Zn": {"Vzz_1e21_V_per_m2": 5.52, "asymmetry": 0.0, "isotope": "67Zn", "quadrupole_coupling_size_MHz": 16.3, "highest_NQR_line_MHz": 4.89}, "Ga": {"Vzz_1e21_V_per_m2": 6.29, "asymmetry": 0.0, "Vzz_axis": "along c", "isotope": "69Ga", "quadrupole_coupling_size_MHz": 26.0, "highest_NQR_line_MHz": 13.0}}}, "ground_state": {"method": "r²SCAN", "program": "dft", "energy_above_hull_meV_per_atom": 0, "magnetic_order": "none"}, "notes_on_the_results": {"notes": ["By Löwdin's projections, Ga's p orbital along the axis of Vzz holds 0.96 electrons, and the two across it 1.07 each on average. These counts move charge from anions to cations, so they compare only between sites with like neighbours, and to about 0.03 electron. In our tests an imbalance of under 0.2 electron followed the gradient poorly.", "At Sr, Sc and Zn, a coarser mesh of k-points may change the gradient by up to a quarter, or by 0.04 × 10²¹ V/m² where it is small."]}, "run_times": {"this_property": ["r²SCAN single point with electric field gradients (6 atoms, 3,600 k-points): 15 s on 16 vCPUs (AMD EPYC).", "r²SCAN single point with electric field gradients (6 atoms, 1,944 k-points): 27 s on 4 vCPUs (AMD EPYC).", "r²SCAN single point (6 atoms, 847 k-points): 21 s on 4 vCPUs (AMD EPYC).", "Together these used 7.2 vCPU-minutes."]}}